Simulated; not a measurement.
{"formula": "CdZn4Te4Se", "space_group": "Imm2", "property": "surface energy and band edges", "of": {"face": "(0 1 0)", "terminations": ["Te, with Zn at 0.12 Å and Zn at 2.14 Å beneath it as cut", "Te, with Zn at 0.13 Å and CdSe at 2.20 Å beneath it as cut"]}, "method": {"name": "r²SCAN+rVV10 on a slab, with HSE06 for the band edges that are marked so", "program": "dft", "known_error": "In our tests on ten faces, ionisation energies were on average 0.4 eV off in HSE06 and 0.8 in r²SCAN, and up to 1.1 and 1.7 too low (MgO), and seven faces' affinities 0.3 and 0.4 eV off on average, and up to 0.9 and 1.2; the surface energy is untested."}, "notes": ["Those differ slightly, which adds to the error of any difference between the runs, and can by itself fail a check.", "The cut breaks 7.6 Zn–Te (2.63 to 2.65 Å) bonds per nm², for the two new faces together.", "The slab's two sides differ, so its energy and stress are their means, and any pair of numbers is in the order of the terminations.", "The slab is bare and stoichiometric. A learned potential (PET-OMat) chose its cut and starting positions, from which r²SCAN+rVV10 relaxed it, with its middle held. A reconstruction may have been missed.", "The remaining notes are on the crystal's structure and ground state.", "The gap in r²SCAN+rVV10 is typically 20 to 30% too narrow, by our tests.", "With spin–orbit coupling a gap in r²SCAN+rVV10 is usually too narrow, so it needn't be nearer the real one than the gap without."], "values": {"mean_surface_energy_J_per_m2": 0.42, "ionisation_energy_eV": [5.45, 5.46], "electron_affinity_eV": [3.89, 3.9], "ionisation_energy_hse06_eV": [5.71, 5.71], "electron_affinity_hse06_eV": [3.68, 3.68], "mean_tensile_surface_stress_averaged_over_directions_N_per_m": 0.5, "outer_atoms_move_out_from_slab_middle_A": [{"Te": 0.16}, {"Te": 0.22}]}, "structure": {"cell": {"a": 4.304, "b": 21.417, "c": 6.097}, "sites": [["Cd", "2a", 0, 0, 0], ["Zn", "4d", 0, 0.2029, 0.0334], ["Zn", "4d", 0, 0.4032, 0.0313], ["Te", "4d", 0, 0.1029, 0.2845], ["Te", "4d", 0, 0.3027, 0.2844], ["Se", "2b", 0, 0.5, 0.2459]], "relaxed_in": "r²SCAN+rVV10", "starting_structure": "a calculated one, made by putting other elements into a structure from the Materials Project or the Crystallography Open Database and relaxing it with the learned potential PET-OMat", "slab": {"atoms": 20, "thickness_A": 21.4, "surface_cell": {"a": 4.3, "b": 6.1, "gamma": 90.0}}}, "ground_state": {"method": "r²SCAN+rVV10", "program": "dft", "energy_above_hull_meV_per_atom": 13, "magnetic_order": "none"}, "notes_on_the_results": {"notes": ["The values leave out spin–orbit coupling, which takes the crystal's gap from 1.56 to 1.33 eV, and can move both band edges.", "Another cut of this face gives 0.46 J/m²."]}, "run_times": {"this_property": ["The learned potential PET-OMat, first guess at the structure, which DFT may not use (10 atoms): 11 s on 4 vCPUs (AMD EPYC).", "The learned potential PET-OMat, screening and relaxations of candidate slabs, 3 runs (at most 128 atoms): from 43 s (1 face) to 3.4 min (14 faces) on 16 vCPUs (AMD EPYC), summing to 5.5 min.", "r²SCAN+rVV10 single point, 13 runs: from 11 s (10 atoms, 48 k-points) to 1.8 min (50 atoms, 4 k-points, cell with vacuum) on 4 vCPUs, summing to 8.4 min.", "r²SCAN+rVV10 single point, 4 runs (cell with vacuum): from 22 s (50 atoms, 2 k-points) to 74 s (80 atoms, 4 k-points) on 16 vCPUs (AMD EPYC), summing to 3.6 min.", "r²SCAN+rVV10 relaxation in a fixed cell, 3 runs (cell with vacuum): from 22 s (10 atoms, 12 k-points, 5 steps) to 2.4 min (50 atoms, 3 k-points, 4 steps) on 4 vCPUs, summing to 3.1 min.", "r²SCAN+rVV10 relaxation in a fixed cell, 5 runs (cell with vacuum): from 12 s (20 atoms, 12 k-points, 4 steps) to 1.8 min (80 atoms, 4 k-points, 5 steps) on 16 vCPUs (AMD EPYC), summing to 4.5 min.", "r²SCAN+rVV10 single point with band energies, 4 runs (cell with vacuum): from 36 s (20 atoms, 20 k-points, bands at 26 k-points) to 4.0 min (80 atoms, 4 k-points, bands at 14 k-points) on 16 vCPUs (AMD EPYC), summing to 8.5 min.", "r²SCAN+rVV10 single point with band energies, 2 runs (10 atoms, bands at 1 k-point): 7 s (25 k-points) and 18 s (48 k-points) on 4 vCPUs (AMD EPYC).", "HSE06 single point (10 atoms, 48 k-points): 24 s on 16 vCPUs (Intel Xeon).", "HSE06 single point, 4 runs (cell with vacuum): from 48 s (10 atoms, 6 k-points) to 31 min (50 atoms, 2 k-points) on 16 vCPUs (AMD EPYC), summing to 51 min.", "Together these used 20 vCPU-hours.", "These runs were for 4 cuts of its faces together."]}}